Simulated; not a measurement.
{"formula": "La6Ge2AsS3", "space_group": "C2/m", "property": "plasma frequency and Fermi velocity", "method": {"name": "r²SCAN+rVV10", "program": "The DFT code and BoltzTraP2 26.3.1", "known_error": "In our tests on 28 metals, its plasma frequencies missed the measured ones by 13% in the median and were mostly too high, most of all in the magnets Fe and FeSn, at 1.7 and 2.6 times the measured."}, "notes": ["BoltzTraP2 interpolated the bands from 457 irreducible k-points. The sums over the Fermi surface are at 300 K, without spin–orbit coupling. The plasma frequency is Drude's, unscreened. All electrons are taken to have one mean free path λ, which isn't calculated. Correlations that make electrons heavier are left out."], "structure": {"cell": {"a": 18.657, "b": 4.311, "c": 8.546, "beta": 102.49}, "sites": [["La", "4i", 0.1669, 0, 0.583], ["La", "4i", 0.1671, 0, 0.0844], ["La", "4i", 0.499, 0, 0.7491], ["Ge", "4i", 0.3343, 0, 0.6687], ["As", "2a", 0, 0, 0], ["S", "2c", 0, 0, 0.5], ["S", "4i", 0.3343, 0, 0.1663]], "relaxed_in": "r²SCAN+rVV10", "starting_structure": "a calculated one from the Alexandria database"}, "values": {"plasma_frequency_eV": 2.68, "rms_fermi_velocity_1e5_m_per_s": 5.83, "resistivity_times_mean_free_path_1e-16_ohm_m2": 40.5, "lowest_plasma_frequency_eV": 2.41, "highest_plasma_frequency_eV": 2.86, "resistivity_times_mean_free_path_along_best_axis_1e-16_ohm_m2": 35.6, "resistivity_times_mean_free_path_along_worst_axis_1e-16_ohm_m2": 50.1}, "ground_state": {"method": "r²SCAN+rVV10", "program": "dft", "energy_above_hull_meV_per_atom": 17, "magnetic_order": "none"}, "notes_on_the_results": {"notes": ["The plasma frequency is 2.86 eV along b, 2.77 at 3° from the normal to the ab plane and 2.41 at 3° from a, with a root mean square of 2.68. On their own k-mesh, these sums have 0.23 states per eV and atom at the Fermi level.", "The resistivity times λ is 35.6 × 10⁻¹⁶ Ω m² along b, 38.3 at 6° from the normal to the ab plane and 50.1 at 6° from a, with a harmonic mean of 40.5."]}, "run_times": {"this_property": ["r²SCAN+rVV10 single point with band energies, 5 runs (12 atoms, 162 k-points): from 18 s (bands at 176 k-points) to 36 s (bands at 457 k-points) on 16 vCPUs (AMD EPYC), summing to 2.2 min.", "BoltzTraP2, band interpolation and Boltzmann transport, 3 runs (12 atoms, 5 bands): from 3 s (69 irreducible k-points) to 4 s (457 irreducible k-points) on 4 vCPUs (AMD EPYC), summing to 10 s.", "Together these used 36 vCPU-minutes."]}}